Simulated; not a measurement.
{"formula": "AgNiAuO4", "space_group": "Imma", "property": "plasma frequency and Fermi velocity", "method": {"name": "r²SCAN+U (U = 2.4 eV on Ni)", "program": "The DFT code and BoltzTraP2 26.3.1", "known_error": "In our tests on 28 metals, its plasma frequencies missed the measured ones by 13% in the median and were mostly too high, most of all in the magnets Fe and FeSn, at 1.7 and 2.6 times the measured."}, "notes": ["BoltzTraP2 interpolated the bands from 1352 irreducible k-points. The sums over the Fermi surface are at 300 K, without spin–orbit coupling. The plasma frequency is Drude's, unscreened. All electrons are taken to have one mean free path λ, which isn't calculated. Correlations that make electrons heavier are left out.", "These figures depend on the U, and this method can leave a real Mott insulator metallic.", "These are the figures of the magnetic order that is given, and can change much with that order.", "The remaining notes are on the crystal's structure and ground state.", "r²SCAN+U can choose the wrong magnetic order, or give one to a crystal that really has none."], "caution": "The crystal's structure or ground state is in some doubt; see the notes after the results.", "structure": {"cell": {"a": 6.031, "b": 6.475, "c": 8.878}, "sites": [["Ag", "4e", 0, 0.25, 0.6519], ["Ni", "4c", 0.25, 0.25, 0.25], ["Au", "4a", 0, 0, 0], ["O", "8h", 0, 0.044, 0.2255], ["O", "8i", 0.214, 0.25, 0.008]], "relaxed_in": "r²SCAN+U (U = 2.4 eV on Ni)", "starting_structure": "a calculated one from the Alexandria database"}, "values": {"plasma_frequency_eV": 1.43, "rms_fermi_velocity_1e5_m_per_s": 1.63, "resistivity_times_mean_free_path_1e-16_ohm_m2": 41.5, "lowest_plasma_frequency_eV": 0.67, "highest_plasma_frequency_eV": 1.95, "resistivity_times_mean_free_path_along_best_axis_1e-16_ohm_m2": 22.9, "resistivity_times_mean_free_path_along_worst_axis_1e-16_ohm_m2": 148, "spin_polarisation_of_current_percent": 2}, "ground_state": {"method": "r²SCAN+U", "program": "dft", "energy_above_hull_meV_per_atom": 120, "magnetic_order": "ferromagnetic", "kind_of_order_is_decided_in_this_method": false}, "notes_on_the_results": {"notes": ["The plasma frequency is 1.95 eV along a, 1.38 along b and 0.67 along c, with a root mean square of 1.43.", "The resistivity times λ is 22.9 × 10⁻¹⁶ Ω m² along a, 45.7 along b and 148 along c, with a harmonic mean of 41.5.", "The mean plasma frequency is 1.02 eV for the majority spin and 1.00 eV for the minority spin, which add in squares. In these sums the two spins have 0.24 and 0.12 states per eV and atom, with root-mean-square velocities of 1.43 and 1.97 × 10⁵ m/s. With one relaxation time, the current's spin polarisation is 2%, in favour of the majority spin.", "The remaining notes are on the crystal's structure and ground state.", "The magnetic order is undecided, since the lowest states are too close to rank with confidence.", "The crystal comes out as a metal with its U, which suits insulators: a U favours moments, and an order of charges or orbitals that would open a gap can be missed."]}, "run_times": {"this_property": ["r²SCAN+U single point with band energies, 9 runs (14 atoms, 8×8×8 k-mesh, spin-polarised): from 27 s (bands at 95 k-points) to 61 s (bands at 450 k-points) on 16 vCPUs, summing to 6.7 min.", "BoltzTraP2, band interpolation and Boltzmann transport, 4 runs (14 atoms, 8 bands): from 4 s (95 irreducible k-points) to 11 s (1,352 irreducible k-points) on 4 vCPUs (Intel Xeon), summing to 26 s.", "Together these used 1.8 vCPU-hours."]}}